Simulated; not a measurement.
{"formula": "ZrSb", "space_group": "P6_3/mmc", "property": "plasma frequency and Fermi velocity", "method": {"name": "r²SCAN+rVV10", "program": "The DFT code and BoltzTraP2 26.3.1", "known_error": "In our tests on 28 metals, its plasma frequencies missed the measured ones by 13% in the median and were mostly too high, most of all in the magnets Fe and FeSn, at 1.7 and 2.6 times the measured."}, "notes": ["BoltzTraP2 interpolated the bands from 7260 irreducible k-points. The sums over the Fermi surface are at 300 K, without spin–orbit coupling. The plasma frequency is Drude's, unscreened. All electrons are taken to have one mean free path λ, which isn't calculated. Correlations that make electrons heavier are left out."], "values": {"plasma_frequency_eV": 3.3, "rms_fermi_velocity_1e5_m_per_s": 3.98, "resistivity_times_mean_free_path_1e-16_ohm_m2": 18.8, "lowest_plasma_frequency_eV": 2.69, "highest_plasma_frequency_eV": 4.27, "resistivity_times_mean_free_path_along_best_axis_1e-16_ohm_m2": 12.0, "resistivity_times_mean_free_path_along_worst_axis_1e-16_ohm_m2": 26.5}, "structure": {"cell": {"a": 4.148, "c": 6.785}, "sites": [["Zr", "2a", 0, 0, 0], ["Sb", "2c", "1/3", "2/3", 0.25]], "relaxed_in": "r²SCAN+rVV10", "starting_structure": "a calculated one from the Alexandria database"}, "ground_state": {"method": "r²SCAN+rVV10", "program": "dft", "energy_above_hull_meV_per_atom": 33, "magnetic_order": "none"}, "notes_on_the_results": {"notes": ["The plasma frequency is 2.69 eV in the ab plane and 4.27 along c, with a root mean square of 3.30. On their own k-mesh, these sums have 0.67 states per eV and atom at the Fermi level.", "The resistivity times λ is 26.5 × 10⁻¹⁶ Ω m² in the ab plane and 12.0 along c, with a harmonic mean of 18.8.", "The remaining notes are on the crystal's structure and ground state.", "The crystal lies 33 meV per atom above another structure of this formula, one from the Materials Project in space group Cmcm."]}, "run_times": {"this_property": ["r²SCAN+rVV10 single point with band energies, 7 runs (4 atoms, 600 k-points): from 11 s (bands at 64 k-points) to 19 s (bands at 320 k-points) on 4 vCPUs (Intel Xeon), summing to 1.7 min.", "r²SCAN+rVV10 single point with band energies, 6 runs (4 atoms, 600 k-points): from 7 s (bands at 416 k-points) to 32 s (bands at 2,576 k-points) on 16 vCPUs, summing to 1.8 min.", "BoltzTraP2, band interpolation and Boltzmann transport, 5 runs (4 atoms, 7 bands): from 3 s (64 irreducible k-points) to 57 s (2,576 irreducible k-points) on 4 vCPUs (AMD EPYC), summing to 82 s.", "BoltzTraP2, band interpolation and Boltzmann transport (4 atoms, 7 bands, 7,260 irreducible k-points): 5.7 min on 32 vCPUs (AMD EPYC).", "Together these used 3.7 vCPU-hours."]}}